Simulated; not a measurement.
{"title": "Diffusion of Cd through HfN, by Hf vacancies", "series": ["Cd in conducting nitrides, on a metal's site", "Guests in HfN, on the Hf site"], "method": "Plane-wave PAW DFT in our DFT code, in a neutral periodic cell of the ideal crystal, of fixed size, at 0 K, with no zero-point energy or spin–orbit coupling. The learned potential PET-OMat-S 1.0 proposed starting structures, and gives none of the values. r²SCAN relaxed them with quicker settings: a 2×2×2 k-mesh, a smearing of 0.2 eV, coarser grids, larger cores for a host's late metals, and plane waves that fade out around 390 eV. r²SCAN's energies are single points at those structures, on a 6×6×6 mesh (interpolated from a coarser one) with that cutoff at 510 eV and a search for lower electronic and magnetic states, and are extrapolated from a smearing of 0.1 eV to none. PBEsol, RPBE and optB86b-vdW gave single points on the coarse mesh, with spin only where r²SCAN has moments and with those structures stretched to each one's own lattice, and take r²SCAN's correction for the mesh.", "search": "The potential found 4 forms and tried 32 paths between them. r²SCAN then made 5 relaxations, screened the saddles that could matter by single points, and made 3 climbing-image elastic bands, from bent starts. No saddle's vibrations were calculated. The search allows one vacancy, within 5.8 Å of the guest, and at most one host atom on a wrong site, so it leaves out clusters of vacancies. This is diffusion through the perfect lattice, while in a real film grain boundaries are often much faster.", "definitions": "The migration barrier is the highest saddle of the lowest path found on which the guest can travel without end, over the defect's lowest form. The pair has to travel as a whole, so the vacancy must also get round the guest, or leave it and come back. A binding energy is positive where the two attract. The activation energies are the highest saddle over the lone guest on its site, with and without the cost of making the vacancy, and hold at low temperature while few guests are paired. But where a vacancy costs less than the binding energy, most guests on these sites are paired in equilibrium, so the one with equilibrium vacancies counts from the pair, and equals the migration barrier. Clusters aren't allowed for. A guest that prefers another sort of site has to pay that difference too. A removed host atom goes to a reservoir at either of two limits. Each is where the host meets that pure element (hexagonal close-packed Hf; N₂ gas) or, if that comes first, where the other element's vacancies cost nothing. Each method has its own limits, which are named as in r²SCAN. These are outer bounds, which ignore antisites, the host's other compounds and any that the guest would form. A relaxation volume is by how much the defect would swell a free crystal, and directions are on the conventional cell's three axes.", "known_errors": "Against measurements, the main method's activation energies with equilibrium vacancies, taken at a pure element's chemical potential or midway between the two and not at these records' narrower limits, were 51% off on average (2.25 eV, and at worst 101% too high, for Mo in MoSi₂) for 10 cases in TiC, ZrC, NbC, NiAl, MoSi₂, TiSi₂, CoSi₂ and TiN, and 9 were too high. That misses our mark for the values. The other functionals erred alike. The cell's size and the search's limits explain a part. The rest, which wasn't tested, is probably that real samples are off stoichiometry, and diffuse by clusters of defects or along boundaries. So diffusion in a real film may be many decades faster. The barrier wasn't checked apart from the other terms. In tests, a final mesh 1.6 times as dense moved 9 barriers by 0.01 eV on average (0.4% of their size, and 0.03 eV at most), and 21 vacancies' formation energies by 0.03 eV on average (1.4% of their size, and 0.13 eV at most). Cells of twice the size moved 14 barriers by 0.09 eV on average (3.0% of their size, and 0.39 eV at most), and 12 vacancies' formation energies by 0.07 eV on average (2.3% of their size, and 0.29 eV at most). VASP in our DFT code's place moved 7 barriers by 0.01 eV on average (0.3% of their size, and 0.02 eV at most), and 4 vacancies' formation energies by 0.01 eV on average (0.3% of their size, and 0.02 eV at most). The search can miss a lower path or form. Of 53 routes that a test searched again, twice as hard and with other potentials, 4 ended with a saddle or a resting form over 0.1 eV lower, and 2 with one that much higher, by up to 23% of the barrier. Binding energies are less sure in proportion. The denser mesh moved 7 of them by 0.03 eV on average (9% of their size, and 0.06 eV at most), and the larger cells moved 10 by 0.04 eV (10%, and 0.14 eV at most).", "host": {"name": "HfN", "structure": "rock salt", "space_group": "Fm-3m (225)", "r²SCAN lattice constants, Å": [4.526, 4.526, 4.526], "r²SCAN bulk modulus, GPa": 282, "supercell": "128 sites, at least 12.8 Å from their images", "formation energy, eV per atom": {"r²SCAN": -1.88, "PBEsol": -1.88, "RPBE": -1.46, "optB86b-vdW": -1.88}, "r²SCAN mean Bader charges, e": {"Hf": 2.02, "N": -2.02}, "r²SCAN chemical potentials, in eV from the pure elements'": {"Hf-rich (where N vacancies cost nothing)": {"Hf": -0.43, "N": -3.33}, "N-rich (where Hf vacancies cost nothing)": {"Hf": -1.31, "N": -2.44}}}, "values": {"migration barrier, eV": {"r²SCAN": 4.34, "PBEsol": 4.38, "RPBE": 4.0, "optB86b-vdW": 4.3}, "vacancy's formation energy, eV": {"against pure Hf": {"r²SCAN": 1.31, "PBEsol": 2.24, "RPBE": 1.14, "optB86b-vdW": 1.97}, "Hf-rich (where N vacancies cost nothing)": {"r²SCAN": 0.89, "PBEsol": 1.9, "RPBE": 0.77, "optB86b-vdW": 1.66}, "N-rich (where Hf vacancies cost nothing)": {"r²SCAN": 0.0, "PBEsol": 0.0, "RPBE": 0.0, "optB86b-vdW": 0.0}}, "activation energy with equilibrium vacancies, eV": {"Hf-rich (where N vacancies cost nothing)": {"r²SCAN": 5.21, "PBEsol": 6.23, "RPBE": 4.72, "optB86b-vdW": 5.91}, "N-rich (where Hf vacancies cost nothing)": {"r²SCAN": 4.34, "PBEsol": 4.38, "RPBE": 4.0, "optB86b-vdW": 4.3}}, "binding energy of the lowest pair, eV": {"r²SCAN": 0.03, "PBEsol": 0.04, "RPBE": 0.04, "optB86b-vdW": 0.04}, "activation energy at a fixed concentration of vacancies, eV": {"r²SCAN": 4.32, "PBEsol": 4.33, "RPBE": 3.95, "optB86b-vdW": 4.25}, "r²SCAN binding energy of a pair 5.54 Å apart, eV": 0.03, "the path's highest hop that moves the guest": {"in which": "the guest moves 2.78 Å", "its top over the lowest pair, eV": {"r²SCAN": 1.27, "PBEsol": 1.18, "RPBE": 1.04, "optB86b-vdW": 1.18}}, "directions": "That barrier is for travel in all three dimensions.", "agreement": "r²SCAN, PBEsol, RPBE and optB86b-vdW put the migration barrier from 4.00 to 4.38 eV, a spread of 9% of r²SCAN's value."}, "rates": {"about": "Each is log₁₀ of a rate in s⁻¹, as ν exp(−E/kT) with that functional's energy. ν is 3.5 THz, the frequency in a sine-shaped well of the limiting hop's r²SCAN height, length and mass. That leaves out the entropy and the number of equivalent hops, which can add two or more decades, and an error of 0.1 eV is 0.75 decades at 400 °C.", "one pair's passages over the highest saddle": {"100 °C": {"r²SCAN": -46.1, "PBEsol": -46.5, "RPBE": -41.4, "optB86b-vdW": -45.5}, "400 °C": {"r²SCAN": -20.0, "PBEsol": -20.2, "RPBE": -17.4, "optB86b-vdW": -19.6}, "800 °C": {"r²SCAN": -7.9, "PBEsol": -8.0, "RPBE": -6.2, "optB86b-vdW": -7.6}}}, "the lowest form, in r²SCAN": {"form": "The guest is on a site of Hf, 0.01 Å from its centre. Empty site: Hf (5.5 Å from the guest).", "guest's nearest atoms' distances, Å": {"N": [2.33, 2.34, 2.34, 2.34, 2.34, 2.35]}, "guest's Bader charge, e": 1.08, "guest's Bader volume, Å³": 12.4, "guest's moment, μB": 0.0, "relaxation volume, Å³": 0.5, "atoms around the guest (x y z from it, Å)": "N 0.00 0.00 2.33; N 0.00 2.34 0.00; N 2.34 0.00 0.00; N -2.34 0.00 -0.02; N 0.00 -2.34 -0.02; N -0.01 -0.01 -2.35; Hf 2.26 2.26 -0.07; Hf -2.27 0.00 2.26; Hf 0.00 -2.27 2.26; Hf -2.27 2.26 -0.01; Hf 2.26 -2.27 -0.01; Hf -0.01 2.26 -2.27; Hf 2.26 -0.01 -2.27; Hf -2.28 -2.28 -0.01; Hf -2.27 0.00 -2.29; Hf 0.00 -2.27 -2.29; Hf 0.05 2.26 2.31; Hf 2.26 0.04 2.31"}, "the highest saddle, in r²SCAN": {"on a hop in which": "an atom of Hf moves 3.08 Å", "that atom's nearest atoms' distances, Å": {"N": [1.98, 2.01, 2.21, 2.21]}, "guest's nearest atoms' distances, Å": {"N": [2.18, 2.24, 2.24, 2.43, 2.43, 2.68], "Hf": [2.64]}, "guest's Bader charge, e": 0.94, "guest's Bader volume, Å³": 12.5, "guest's moment, μB": 0.0, "relaxation volume, Å³": 7.7, "atoms around the guest (x y z from it, Å)": "N 0.17 0.17 -2.17; N -2.22 0.15 0.26; N 0.15 -2.22 0.26; N 0.28 2.39 0.33; N 2.40 0.28 0.33; Hf 1.25 1.25 1.96; N -0.06 -0.06 2.68; Hf -2.15 0.16 -2.06; Hf 0.16 -2.15 -2.06; Hf -2.14 -2.14 0.25; Hf 0.17 2.44 -2.04; Hf 2.44 0.17 -2.04; Hf -2.06 2.41 0.30; Hf 2.42 -2.06 0.30; Hf -2.16 0.18 2.52; Hf 0.18 -2.16 2.52"}, "path": {"about": "Energies here are r²SCAN's with the quicker settings, over form A, which is the lowest with the final ones. These hops can be repeated without end, and each round advances the guest by 1.6 Å along [1 0 1] on average.", "forms": {"A": {"energy, eV": 0.0, "form": "The guest is on a site of Hf, 0.01 Å from its centre. Empty site: Hf (5.5 Å from the guest)."}, "B": {"energy, eV": 0.06, "form": "The guest is on a site of Hf, 0.21 Å from its centre. Empty site: Hf (3.0 Å from the guest)."}}, "hops": [{"from": "B", "to": "B", "in which": "an atom of Hf moves 3.08 Å", "top, eV": 4.37}, {"from": "B", "to": "B", "in which": "the guest moves 2.78 Å", "top, eV": 1.23}]}, "run_times": ["r²SCAN relaxation of the perfect supercell, in our DFT code (128 atoms): 129 s on 16 vCPUs (AMD EPYC).", "r²SCAN single points at the full cutoff, on the fine mesh with a search for lower electronic states, and on the coarse mesh, in our DFT code, 6 runs (127 to 128 atoms): 44 to 62 s each on one H100.", "single points in PBEsol, RPBE, optB86b-vdW, in our DFT code, 2 runs (127 to 128 atoms): 206 to 272 s each on 8 vCPUs (AMD EPYC).", "relaxations of a reference crystal or molecule in each functional, in our DFT code, 8 runs (2 atoms): 8 to 22 s each on 8 vCPUs (AMD EPYC).", "a search for forms and paths with the learned potential PET-OMat-S 1.0, which only proposes structures (127 atoms): 207 s on 8 vCPUs (Intel Xeon).", "a stretch of the search for the lowest path, which is many r²SCAN relaxations and elastic bands, in our DFT code (127 atoms): 107 s on one H100.", "single points in PBEsol, RPBE, optB86b-vdW, in our DFT code, 2 runs (127 to 128 atoms): 19 to 33 s each on one H100.", "a search for single sites' forms with the learned potential PET-OMat-S 1.0, which only proposes structures, 2 runs (127 to 128 atoms): 101 to 274 s each on 4 vCPUs (AMD EPYC, Intel Xeon).", "r²SCAN relaxations of one site, in our DFT code, 2 runs (127 to 128 atoms): 121 to 226 s each on 8 vCPUs (AMD EPYC, AMD EPYC 9755).", "r²SCAN single points at the full cutoff, on the fine mesh with a search for lower electronic states, and on the coarse mesh, in our DFT code (127 atoms): 830 s on 32 vCPUs (Intel Xeon)."]}